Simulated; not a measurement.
{"formula": "ZnCrO(PO4)", "space_group": "C2/c", "property": "electric field gradients and quadrupole couplings", "method": {"name": "r²SCAN+U (U = 1 eV on Cr)", "program": "dft", "known_error": "In our tests on 74 crystals, none a known magnet or with a U, 83 quadrupole couplings lay typically 10% from the measured ones, but small ones can be far off, and in four salts with nearly degenerate d orbitals Fe's Mössbauer splittings were mostly 1.6 to 3 times too large."}, "notes": ["The gradients are for atoms at rest. Vzz is the tensor's principal value of largest size. A coupling is the size of eQVzz/h, for the isotope's tabulated quadrupole moment Q (Stone, IAEA, INDC(NDS)-0833, 2021). A site's number counts its element's sites in the structure's order.", "The gradients are those of the magnetic state, whose order, uneven filling of the orbitals or slight distortion can give a site a gradient or an asymmetry that the structure's symmetry forbids. Where it makes a site's atoms differ, the largest is given. An NQR line leaves out the hyperfine field of that order, which would split it.", "The remaining notes are on the crystal's structure and ground state.", "In our tests on oxides, the gap in r²SCAN with a U missed measured ones by 0.5 eV on average, and was about as often too wide as too narrow.", "r²SCAN+U can choose the wrong magnetic order, or give one to a crystal that really has none."], "caution": "Some of these results are doubtful; see the notes after them.", "structure": {"cell": {"a": 7.211, "b": 7.954, "c": 7.12, "beta": 118.22}, "sites": [["Zn", "4e", 0, 0.3135, 0.25], ["Cr", "4a", 0, 0, 0], ["P", "4e", 0, 0.6479, 0.25], ["O", "4e", 0, 0.0842, 0.25], ["O", "8f", 0.0272, 0.2445, 0.5864], ["O", "8f", 0.1836, 0.4806, 0.8592]], "relaxed_in": "r²SCAN+U (U = 1 eV on Cr)", "starting_structure": "a calculated one from the Materials Project"}, "values": {"sites": {"Zn": {"Vzz_1e21_V_per_m2": -13.6, "asymmetry": 0.38, "Vzz_axis": "along b (towards a neighbouring O)", "isotope": "67Zn", "quadrupole_coupling_size_MHz": 40.0, "highest_NQR_line_MHz": 11.7}, "Cr": {"Vzz_1e21_V_per_m2": -10.5, "asymmetry": 0.18, "isotope": "53Cr", "quadrupole_coupling_size_MHz": 38.0, "highest_NQR_line_MHz": 19.1}, "P": {"Vzz_1e21_V_per_m2": 1.65, "asymmetry": 0.22}, "O1": {"Vzz_1e21_V_per_m2": -7.7, "asymmetry": 0.24, "isotope": "17O", "quadrupole_coupling_size_MHz": 4.77, "highest_NQR_line_MHz": 1.41}, "O2": {"Vzz_1e21_V_per_m2": 9.41, "asymmetry": 0.28, "isotope": "17O", "quadrupole_coupling_size_MHz": 5.82, "highest_NQR_line_MHz": 1.72}, "O3": {"Vzz_1e21_V_per_m2": 9.22, "asymmetry": 0.83, "isotope": "17O", "quadrupole_coupling_size_MHz": 5.71, "highest_NQR_line_MHz": 1.55}}}, "ground_state": {"method": "r²SCAN+U", "program": "dft", "energy_above_hull_meV_per_atom": 54, "magnetic_order": "antiferromagnetic"}, "notes_on_the_results": {"notes": ["Where the asymmetry is near 1, Vzz's sign and axis say little.", "The remaining notes are on the crystal's structure and ground state.", "The crystal's relaxation began in space group Cc with 16 atoms in the primitive cell, and ended within 0.03 Å of the higher symmetry of space group C2/c."]}, "run_times": {"this_property": ["r²SCAN+U single point with electric field gradients (32 atoms, 120 k-points, spin-polarised): 42 s on 16 vCPUs (AMD EPYC)."]}}